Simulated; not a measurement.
{"formula": "Mg3ZnGa3", "space_group": "C2/m", "property": "plasma frequency and Fermi velocity", "method": {"name": "r²SCAN", "program": "The DFT code and BoltzTraP2 26.3.1", "known_error": "In our tests on 28 metals, its plasma frequencies missed the measured ones by 13% in the median and were mostly too high, most of all in the magnets Fe and FeSn, at 1.7 and 2.6 times the measured."}, "notes": ["BoltzTraP2 interpolated the bands from 5522 irreducible k-points. The sums over the Fermi surface are at 300 K, without spin–orbit coupling. The plasma frequency is Drude's, unscreened. All electrons are taken to have one mean free path λ, which isn't calculated. Correlations that make electrons heavier are left out."], "values": {"plasma_frequency_eV": 5.3, "rms_fermi_velocity_1e5_m_per_s": 8.53, "resistivity_times_mean_free_path_1e-16_ohm_m2": 15.9, "lowest_plasma_frequency_eV": 4.25, "highest_plasma_frequency_eV": 6.35, "resistivity_times_mean_free_path_along_best_axis_1e-16_ohm_m2": 11.9, "resistivity_times_mean_free_path_along_worst_axis_1e-16_ohm_m2": 23.2}, "structure": {"cell": {"a": 9.743, "b": 4.146, "c": 13.777, "beta": 107.99}, "sites": [["Mg", "4i", 0.0215, 0, 0.3737], ["Mg", "4i", 0.1063, 0, 0.9245], ["Mg", "4i", 0.2334, 0, 0.2264], ["Zn", "4i", 0.2669, 0, 0.6172], ["Ga", "4i", 0.3642, 0, 0.4559], ["Ga", "4i", 0.3878, 0, 0.9233], ["Ga", "4i", 0.4836, 0, 0.7728]], "relaxed_in": "r²SCAN", "starting_structure": "a calculated one from the Alexandria database"}, "ground_state": {"method": "r²SCAN", "program": "dft", "energy_above_hull_meV_per_atom": 26, "magnetic_order": "none"}, "notes_on_the_results": {"notes": ["The plasma frequency is 6.35 eV along b, 5.09 at 15° from the normal to the ab plane and 4.25 at 15° from a, with a root mean square of 5.30. On their own k-mesh, these sums have 0.28 states per eV and atom at the Fermi level.", "The resistivity times λ is 11.9 × 10⁻¹⁶ Ω m² along b, 16.2 at 11° from the normal to the ab plane and 23.2 at 11° from a, with a harmonic mean of 15.9."]}, "run_times": {"this_property": ["r²SCAN single point with band energies, 11 runs (14 atoms, 200 k-points): from 15 s (bands at 82 k-points) to 1.7 min (bands at 1,841 k-points) on 16 vCPUs (AMD EPYC), summing to 8.1 min.", "BoltzTraP2, band interpolation and Boltzmann transport, 4 runs (14 atoms, 8 bands): from 6 s (82 irreducible k-points) to 17 s (1,796 irreducible k-points) on 4 vCPUs (AMD EPYC), summing to 41 s.", "BoltzTraP2, band interpolation and Boltzmann transport (14 atoms, 8 bands, 5,522 irreducible k-points): 2.1 min on 32 vCPUs (AMD EPYC).", "Together these used 3.3 vCPU-hours."]}}